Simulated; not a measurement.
{"formula": "Na2Mn(SeO4)2·2H2O", "space_group": "P2_1/c", "property": "altermagnetism and spin splitting", "method": {"name": "r²SCAN+U (U = 1.7 eV on Mn)", "program": "dft", "known_error": "Its classing of a given order agreed with a second analysis for all 137 antiferromagnets in our tests, so it is as sure as the calculated order and structure."}, "notes": ["These values belong to the calculated collinear order, which may well not be the real one, and another order would have others.", "In the calculated order, spins are opposed in all of the Mn–Mn pairs at 5.72 Å and in none at 5.86 Å. The real crystal's pattern can be another.", "The remaining notes are on the crystal's structure and ground state.", "In our tests on oxides of divalent Mn or Ni, the gap in r²SCAN with a U was mostly too narrow, by up to 1.8 eV.", "r²SCAN+U can choose the wrong magnetic order, or give one to a crystal that really has none."], "structure": {"cell": {"a": 5.861, "b": 13.244, "c": 5.719, "beta": 106}, "sites": [["Na", "4e", 0.4267, 0.1234, 0.7658], ["Mn", "2a", 0, 0, 0], ["H", "4e", 0.0978, 0.2048, 0.0004], ["H", "4e", 0.3058, 0.154, 0.1915], ["Se", "4e", 0.2283, 0.6186, 0.067], ["O", "4e", 0.0316, 0.1729, 0.4969], ["O", "4e", 0.1883, 0.1411, 0.0346], ["O", "4e", 0.2413, 0.5392, 0.8462], ["O", "4e", 0.2773, 0.5539, 0.3248], ["O", "4e", 0.4458, 0.6995, 0.0855]], "relaxed_in": "r²SCAN+U (U = 1.7 eV on Mn)", "starting_structure": "a measured one from the Crystallography Open Database"}, "values": {"is_altermagnet": false, "largest_spin_moment_within_a_sphere_μB": 4.27, "best_other_order_less_best_altermagnet_meV_per_magnetic_atom": -3.3}, "ground_state": {"method": "r²SCAN+U", "program": "dft", "energy_above_hull_meV_per_atom": 1, "magnetic_order": "antiferromagnetic"}, "notes_on_the_results": {"notes": ["It isn't an altermagnet, since a translation takes one spin's atoms to the other's, which makes the two spins' bands the same at every k-point. Of the orders that were searched, the best altermagnet lies 3.3 meV per Mn higher."]}}